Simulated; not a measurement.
{"step": "CH2CHCCHCHCHC* → CHCHCCHCHCHC* + H*", "face": "Rh(111)", "about": "Part of a network of reactions for the thermal atomic layer deposition of Rh on itself. The slab was cut from the crystal at rev-vdW-DF2's lattice (a = 3.811 Å), and is 6.6 Å thick, with its lowest 50% of atoms held. In rev-vdW-DF2's tests of this slab with Cl, CO and an adatom, a finer k-mesh than the energies' moved an energy of adsorption by up to 0.01 eV (0.6%), a wider cell (where the site was the same) by 0.04 eV (2.1%), and more held layers by 0.06 eV (3.0%), where the percentages are of those energies' mean size. The clean slab has no moment in rev-vdW-DF2, but r²SCAN+rVV10 has a magnetic state that is 3 meV an atom lower, which isn't used.", "method": "Plane-wave PAW DFT in our DFT code. rev-vdW-DF2 made the structures and vibrations, from starts that learned potentials proposed, and r²SCAN+rVV10, optB88-vdW and RPBE are single points on those structures. optB88-vdW is close kin to rev-vdW-DF2, so their agreement shows little, and RPBE has no dispersion, so it binds large fragments too weakly. A star marks what is adsorbed. Each fragment is alone in its cell on a clean face, where a film that grows is crowded and rough. Energies are electronic, with no zero-point energy unless they say so. The slab is Rh64, with its lowest 32 atoms held, in a cell of 1.01 nm² by 22.5 Å, with a dipole correction. Its k-mesh is 2×2 shifted for structures and 3×3 shifted for energies, which are extrapolated from a Gaussian smearing of 0.2 eV. Each energy had a search for lower electronic states. rev-vdW-DF2's also tested for a magnet, and the other methods have spin only where it found one. Wavenumbers are with the slab held still, so by the reduced mass the stretch of a bond to one of its atoms is too low, by up to about half where that atom is much the lighter. Reactants and products are each at their lowest found, and apart, from runs that aren't among those timed here. Atoms count as bonded within 1.22 times the sum of their covalent radii plus 0.1 Å, and hollows of different stacking aren't told apart.", "search": "The learned potential PET-MAD began 18 scans and 40 guesses with the bonds half made, and refined the lowest, which it also tried at 24 other places. Another learned potential climbed from 32 copies of the lowest tops. DFT tried 2 of the lowest paths, and a lower one may exist. Moves between sites and conformers are taken to be faster than the step. One calculator jumped between all these structures, which is the likely cause of any warning on its trajectory's energy.", "known_errors": ["Against 15 barriers of small molecules on Ru, Rh, Ir and NiAl, derived from measurements (three are those of functionals that match molecular beams, one of them RPBE), the mean absolute error was 0.41 eV (46% of the mean size) in rev-vdW-DF2, 0.50 (55%) in r²SCAN+rVV10, 0.35 (39%) in optB88-vdW and 0.16 (18%) in RPBE. On average rev-vdW-DF2 put the 7 from the gas 0.56 eV (77%) too low, the 5 splittings on the surface 0.29 eV (31%) too low and the 3 recombinations 0.28 eV (22%) too high. In rev-vdW-DF2, 29 differences between them of over 0.2 eV (0.87 on average) were 58% off, and 86% had the right sign. So rev-vdW-DF2 missed our pass mark (0.2 eV and 25%, with differences under 50% off and 85% right in sign). RPBE met it. Trends between faces are barely tested. No measured case had a halogen, a precursor or a large ligand, or was on Mo or a silicide.", "A random 162 steps were searched again on PET-MAD alone, about three times as hard and from another seed. In rev-vdW-DF2 its top was over 0.1 eV lower (about 14% of a typical barrier) in 24, and that much higher in 11. Only 10 of the lower ones were converged saddles that lead to the products, and those were at most 0.5 eV lower.", "As a test of the program alone, VASP made r²SCAN+rVV10 single points on the same structures for 1099 steps of smaller fragments without spin. Its barriers differed from our DFT code's by a mean 0.004 eV (0.6% of their mean size), and by at most 0.03."], "outcome": "The top is a saddle that was converged on DFT's forces, with a negative curvature along its mode. DFT relaxations from its two sides gave the structures before and after it. Those could stop at 0.05 eV/Å, so either may be a shelf and no true minimum.", "top_above_the_reactants_eV": {"rev-vdW-DF2": 0.43, "r²SCAN+rVV10": 0.39, "optB88-vdW": 0.52, "RPBE": 0.54, "range": "0.15 eV, 32% of their mean size (0.13 eV without RPBE)"}, "reaction_energy_eV": {"rev-vdW-DF2": -0.12, "r²SCAN+rVV10": -0.2, "optB88-vdW": -0.03, "RPBE": -0.02, "range": "0.18 eV, of values near zero (0.17 eV without RPBE)", "signs": "too near zero to tell"}, "rates": {"about": "By transition-state theory, at kT/h over the highest in free energy of the top and the two sides, with no tunnelling, diffusion or count of equivalent paths. Where two fragments meet, a constant is per site, and is to be multiplied by both coverages. The adsorbate's atoms vibrate harmonically on a rigid slab, with imaginary modes and those under 50 cm⁻¹ raised to that, which understates the entropy of what is loosely bound.", "°C": [200, 300, 400], "forward": {"rev-vdW-DF2_zero_point_change_to_the_top_eV": -0.14, "rev-vdW-DF2_prefactor_over_the_top_at_300_°C_per_s": "4.7e+12", "log10_rate_constant_per_s": {"rev-vdW-DF2": [9.5, 10.1, 10.5], "r²SCAN+rVV10": [10.0, 10.5, 10.9], "optB88-vdW": [8.5, 9.3, 9.8], "RPBE": [8.3, 9.1, 9.7], "range": [1.7, 1.4, 1.2], "range_without_RPBE": [1.5, 1.2, 1.1]}}, "backward": {"rev-vdW-DF2_zero_point_change_to_the_top_eV": 0.01, "rev-vdW-DF2_prefactor_over_the_top_at_300_°C_per_s": "1.0e+13", "log10_rate_constant_per_s": {"rev-vdW-DF2": [7.0, 8.1, 8.8], "r²SCAN+rVV10": [6.6, 7.7, 8.6], "optB88-vdW": [6.9, 8.0, 8.8], "RPBE": [6.9, 8.0, 8.8], "range": [0.4, 0.4, 0.2], "range_without_RPBE": [0.4, 0.4, 0.2]}}}, "in_rev-vdW-DF2": {"apart": {"CH2CHCCHCHCHC*": "C to 3 Rh; C to 1 Rh (×5); C to 2 Rh", "CHCHCCHCHCHC*": "C to 3 Rh; C to 1 Rh (×4); C to 2 Rh (×2)", "H*": "H to 3 Rh"}, "along_the_path": {"before": {"eV_against_the_top_on_the_structures_mesh": -0.28, "parting_C11–H13_Å": 1.14, "bonded": "C to 3 Rh; C to 1 Rh (×4); C to 2 Rh (×2); H to 1 Rh"}, "top": {"eV_against_the_top_on_the_structures_mesh": 0.0, "parting_C11–H13_Å": 1.59, "bonded": "C to 3 Rh; C to 1 Rh (×4); C to 2 Rh (×2); H to 1 Rh"}, "after": {"eV_against_the_top_on_the_structures_mesh": -0.51, "parting_C11–H13_Å": 2.88, "bonded": "C to 3 Rh; C to 1 Rh (×4); C to 2 Rh (×2); H to 3 Rh"}}, "at_the_top": {"bonds_to_the_slab_Å": {"C1–Rh(s)": [1.96, 1.97, 2.06], "C2–Rh(s)": [2.16], "C4–Rh(s)": [2.35], "C6–Rh(s)": [2.17], "C8–Rh(s)": [2.06, 2.12], "C9–Rh(s)": [2.2], "C11–Rh(s)": [2.06, 2.14], "H13–Rh(s)": [1.61]}, "own_bonds_Å": {"C1–C2": 1.43, "C2–C4": 1.46, "C4–C6": 1.42, "C6–C8": 1.45, "C8–C9": 1.43, "C9–C11": 1.45}, "bader_charge_e": -0.66, "bader_charges_e": {"C1": -0.33, "C2": -0.06, "C4": -0.05, "C6": -0.07, "C8": -0.17, "C9": -0.07, "C11": -0.2}, "work_function_eV": {"clean": 5.43, "with_it": 4.42}, "d_band_centre_of_the_bonded_atoms_when_clean_eV": -1.77, "largest_move_of_a_slab_atom_Å": 0.23, "wavenumbers_cm-1": "762i 155 202 261 288 313 361 402 428 449 478 506 530 541 569 602 767 774 801 816 869 903 935 989 1070 1150 1156 1169 1179 1323 1340 1379 1412 1897 2962 2979 3006 3039 3069", "structure_Å": "C1 0.00 0.00 1.29; C2 -0.86 -0.79 2.10; H3 -1.65 -0.33 2.71; C4 -0.59 -2.20 2.31; H5 -1.36 -2.77 2.84; C6 0.69 -2.82 2.20; H7 0.84 -3.75 2.75; C8 1.87 -2.13 1.69; C9 3.17 -2.58 2.09; H10 3.23 -3.38 2.85; C11 4.42 -1.94 1.70; H12 5.21 -1.89 2.46; H13 4.17 -0.37 1.69; Rh(s) -1.41 -0.77 0.01; Rh(s) 1.44 -0.79 0.19; Rh(s) -0.01 1.59 0.13; Rh(s) -0.10 -3.14 0.20; Rh(s) 2.67 -3.17 0.03; Rh(s) 5.36 -3.06 0.13; Rh(s) 4.10 -0.68 0.10"}}, "run_times": ["a search for a fragment's poses with the learned potential PET-MAD (77 atoms): 635 s on 16 vCPUs (AMD EPYC).", "a search for a step's saddles with the learned potential PET-MAD (77 atoms): 523 s on 16 vCPUs (AMD EPYC).", "rev-vdW-DF2 search for a saddle and its ends in our DFT code, with the learned potential PET-MAD choosing the steps (77 atoms): 528 s on 16 vCPUs (AMD EPYC).", "rev-vdW-DF2 relaxation of a slab in our DFT code (64 atoms): 27 s on 16 vCPUs (AMD EPYC).", "rev-vdW-DF2 single point on a slab in our DFT code, with a search for lower electronic states, 3 runs (64 to 77 atoms): 21 to 333 s each on 16 vCPUs (AMD EPYC).", "r²SCAN+rVV10 single point on a slab in our DFT code, with a search for lower electronic states, 2 runs (64 to 77 atoms): 103 to 188 s each on 16 vCPUs (AMD EPYC).", "optB88-vdW single point on a slab in our DFT code, with a search for lower electronic states, 2 runs (64 to 77 atoms): 43 to 61 s each on 16 vCPUs (AMD EPYC).", "RPBE single point on a slab in our DFT code, with a search for lower electronic states, 2 runs (64 to 77 atoms): 26 to 51 s each on 16 vCPUs (AMD EPYC).", "searches for saddles and their ends with a learned potential, and not DFT (77 atoms): 11 s on one shared H100.", "rev-vdW-DF2 force constants of an adsorbate by finite differences in our DFT code, 3 runs (77 atoms): 333 to 400 s each on 16 vCPUs (AMD EPYC)."]}